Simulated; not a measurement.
{"fragment": "CH3C(CH3)NCHCH", "formula": "C5H8N", "face": "NiSi₂(111)", "about": "Part of a network of reactions for the thermal atomic layer deposition of NiSi2 on itself. The slab was cut from the crystal at rev-vdW-DF2's lattice (a = 5.437 Å), and is 10.9 Å thick, with its lowest 50% of atoms held and Si outermost. In rev-vdW-DF2 it had the lowest surface energy of 18 endings of 9 low-index faces that aren't polar, each in its smallest cell, at chemical potentials midway between those of the film's equilibria with its two neighbouring solids. In rev-vdW-DF2's tests of this slab with Cl, CO and an adatom, a finer k-mesh than the energies' moved an energy of adsorption by up to 0.02 eV (2.5%), a wider cell (where the site was the same) by 0.009 eV (1.1%), and more held layers by 0.01 eV (1.2%), where the percentages are of those energies' mean size.", "method": "Plane-wave PAW DFT. rev-vdW-DF2 made the structures and vibrations, from starts that learned potentials proposed, and r²SCAN+rVV10, optB88-vdW and RPBE are single points on those structures. optB88-vdW is close kin to rev-vdW-DF2, so their agreement shows little, and RPBE has no dispersion, so it binds large fragments too weakly. A star marks what is adsorbed. Each fragment is alone in its cell on a clean face, where a film that grows is crowded and rough. Energies are electronic, with no zero-point energy unless they say so. The slab is Ni36Si72, with its lowest 54 atoms held, in a cell of 1.15 nm² by 30 Å, with a dipole correction. Its k-mesh is 2×2 shifted for structures and 3×3 shifted for energies, which are extrapolated from a Gaussian smearing of 0.2 eV. Each energy had a search for lower electronic states. rev-vdW-DF2's also tested for a magnet, and the other methods have spin only where it found one. Free molecules and solids were relaxed in rev-vdW-DF2 too, in cells and meshes of their own, and each method has one cutoff for them and the slab. Atoms count as bonded within 1.22 times the sum of their covalent radii plus 0.1 Å, and hollows of different stacking aren't told apart. Wavenumbers are with the slab held still, so by the reduced mass the stretch of a bond to one of its atoms is too low, by up to about half where that atom is much the lighter.", "search": "The learned potential PET-MAD relaxed 112 starts, which were made by docking it at random sites. It then tried 96 changes to the lowest. Another learned potential relaxed 144 more starts. DFT relaxed 5 of the proposed structures.", "known_errors": ["Against 9 binding energies of H, O and small molecules on Ru, Rh and Ir, derived from measurements, the mean absolute error was 0.33 eV (29% of the mean size) in rev-vdW-DF2, 0.49 (43%) in r²SCAN+rVV10, 0.33 (29%) in optB88-vdW and 0.29 (25%) in RPBE. In rev-vdW-DF2, all of them were too strong. RPBE's error is mostly that of NH₃ and two alkanes, which it binds too weakly or not at all. In rev-vdW-DF2, 7 differences between them of over 0.2 eV (0.61 on average) were 25% off, and 100% had the right sign. So rev-vdW-DF2 missed our pass mark (0.2 eV and 25%, with differences under 50% off and 85% right in sign). Trends between faces are barely tested. No measured case had a halogen, a precursor or a large ligand, or was on Mo or a compound.", "A random 75 early fragments were searched again, about three times as hard and from another seed. In rev-vdW-DF2 that found a state over 0.1 eV lower (3% of a mean formation energy) in 6 of them, by at most 0.8 eV. The larger ones among them had had about 50 to 65 starts on PET-MAD, where later ones have 112."], "first_starts_that_became_something_else_on_PET-MAD": {"CH3C(CH2)NCHCH2*": 3, "CH3C(CH3)NCCH2*": 1, "cyclo[C(CH3)2CHCHN]*": 1}, "formation_energy_eV": {"reaction": "5 CH4(g) + NH3(g) → CH3C(CH3)NCHCH* + 7.5 H2(g)", "rev-vdW-DF2": 4.83, "r²SCAN+rVV10": 5.35, "optB88-vdW": 4.73, "RPBE": 6.98, "range": "2.25 eV, 41% of their mean size (0.62 eV without RPBE)", "signs": "agree"}, "in_rev-vdW-DF2": {"bonded": "C to 1 Si (×2); N to 1 Ni and 1 Si", "bonds_to_the_slab_Å": {"C1–Si(s)": [1.87], "N5–Si(s)": [1.88], "N5–Ni(s)": [2.08], "C6–Si(s)": [1.98]}, "own_bonds_Å": {"C1–C3": 1.34, "C3–N5": 1.44, "N5–C6": 1.55, "C6–C7": 1.53, "C6–C11": 1.52}, "bader_charge_e": -1.84, "bader_charges_e": {"C1": -0.68, "C3": 0.27, "N5": -1.28, "C6": -0.29, "C7": 0.01, "C11": 0.02}, "work_function_eV": {"clean": 4.74, "with_it": 4.02}, "d_band_centre_of_the_bonded_atoms_when_clean_eV": -2.67, "largest_move_of_a_slab_atom_Å": 0.19, "poses_and_their_eV_above_it_on_the_structures_mesh": [["C to 1 Si (×2); N to 1 Ni and 1 Si", 0.0], ["C to 1 Si (×2); N to 1 Si", 0.17], ["C to 1 Si; N to 1 Si", 0.22], ["C to 1 Si (×2); N to 1 Ni", 0.33]], "structure_Å": "C1 0.00 0.00 1.66; H2 -0.86 -0.17 2.32; C3 0.97 0.86 2.01; H4 0.96 1.44 2.94; N5 2.14 1.02 1.19; C6 3.35 0.18 1.70; C7 2.89 -1.02 2.53; H8 2.17 -1.67 2.00; H9 3.78 -1.63 2.76; H10 2.42 -0.71 3.48; C11 4.28 1.04 2.53; H12 4.60 1.95 2.01; H13 3.77 1.34 3.47; H14 5.19 0.47 2.80; Si(s) 0.05 -0.67 -0.09; Ni(s) 1.99 0.42 -0.80; Si(s) 2.14 2.59 0.14; Si(s) 4.03 -0.57 0.00"}, "run_times": ["a search for a fragment's poses with the learned potential PET-MAD (122 atoms): 1,528 s on 16 vCPUs (Intel Xeon).", "relaxations with a learned potential, and not DFT (122 atoms): 23 s on one shared H100.", "rev-vdW-DF2 relaxation of a slab, 6 runs (108 to 122 atoms): 33 to 371 s each on 16 vCPUs (AMD EPYC).", "rev-vdW-DF2 single point on a slab, with a search for lower electronic states, 3 runs (108 to 122 atoms): 26 to 421 s each on 16 vCPUs (AMD EPYC).", "r²SCAN+rVV10 single point on a slab, with a search for lower electronic states, 2 runs (108 to 122 atoms): 154 to 208 s each on 16 vCPUs (AMD EPYC).", "optB88-vdW single point on a slab, with a search for lower electronic states, 2 runs (108 to 122 atoms): 47 to 67 s each on 16 vCPUs (AMD EPYC).", "RPBE single point on a slab, with a search for lower electronic states, 2 runs (108 to 122 atoms): 34 to 42 s each on 16 vCPUs (AMD EPYC).", "rev-vdW-DF2 force constants of an adsorbate by finite differences in the DFT code, 3 runs (122 atoms): 504 to 910 s each on 16 vCPUs (AMD EPYC, Intel Xeon)."]}